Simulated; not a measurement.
{"formula": "BaAg2AlS4", "space_group": "I222", "property": "optical response and colour of a metal", "method": {"name": "r²SCAN", "program": "dft", "known_error": "In our tests on 21 metals, its reflectance near 633 nm missed the measured one by 4 percentage points in the median, but by 19 to 28 in copper, TiN and AuAl₂, and in an earlier test by 38 in VN."}, "notes": ["The spectrum is that of independent particles, without local fields or spin–orbit coupling. The free electrons' damping isn't calculated, but taken as 0.1 eV. The transitions between bands are smeared by 0.1 eV, and their lifetimes, which would smooth peaks and dips, are left out.", "A reflectance is a flat surface's at normal incidence, and the colour is that of its mirror reflection in daylight. They and ε are means over polarisations. The film is free-standing and has that mean ε, and the sunlight is AM1.5G. The sphere is far smaller than the wavelength, and a value for a range is a mean over photon energy. The dip is the lowest clear local minimum from 390 to 750 nm, and its place is only rough.", "r²SCAN puts the filled d bands of Ag too high, so any transitions from them begin too low, in a true metal by some tenths of an eV.", "The lowest plasmon is taken as the first energy at which ε₁ rises through zero with an ε₂ under 2, or under 5 if that zero is sharp. The strongest peak of energy loss can lie far higher. Over 8 eV ε₁ often grazes zero, so the plasmon can be many eV wide, and another zero could have counted. Its energy hasn't been tested against measurement."], "values": {"unscreened_plasma_energy_of_free_electrons_eV": 1.95, "least_unscreened_plasma_energy_over_polarisations_eV": 1.87, "polarisation_of_plasmon_and_onset": "along a", "lowest_plasmon_eV": 14.15, "interband_onset_eV": null, "reflectance_percent": {"450 nm": 16, "550 nm": 11, "633 nm": 14, "650 nm": 14}, "permittivity_at_633_nm": {"ε1": 3.4, "ε2": 2.1}, "dip_in_reflectance": {"wavelength_nm": 550, "reflectance_percent": 11}, "interband_ε2": {"0.5 eV": 14, "0.75 eV": 8.3, "1 eV": 4.4, "1.25 eV": 2.5, "1.5 eV": 2.5, "2 eV": 1.9, "3 eV": 0.61, "5 eV": 4.9}, "colour_CIELAB": {"L*": 41, "a*": 7, "b*": -9, "C*": 11}, "sunlight_absorbed_by_an_opaque_piece_percent": 79, "daylight_through_a_10_nm_film_percent": 86, "width_of_hyperbolic_range_eV": 0.0, "absorption_of_a_small_sphere_in_water_um2_per_um3": {"400 to 700 nm": 4.6, "700 to 1350 nm": 10}, "mean_interband_ε2_from_800_to_2500_nm": 5.7}, "structure": {"cell": {"a": 6.718, "b": 6.906, "c": 7.905}, "sites": [["Ag", "4i", 0, 0, 0.298], ["Ba", "2b", 0.5, 0, 0], ["Al", "2d", 0, 0.5, 0], ["S", "8k", 0.1939, 0.3073, 0.1611]], "relaxed_in": "r²SCAN", "starting_structure": "a calculated one from the Alexandria database"}, "ground_state": {"method": "r²SCAN", "program": "dft", "energy_above_hull_meV_per_atom": 15, "magnetic_order": "none"}, "notes_on_the_results": {"notes": ["The free electrons' plasma energy is 1.95 eV (2.1 along a, 1.9 along b and 1.9 along c). The plasmon is given for light polarised along a, where the crystal conducts best. That polarisation's ε₁ first rises through zero at 1.00 eV, but with an ε₂ of 2.8 that is too damped to count as a plasmon. With such a loss a zero counts only if its width is under a fifth of its energy, and this one's width is 0.29 eV, which depends on the assumed damping. The lowest zero that is sharp, or has little loss, is the plasmon at 14.15 eV. By axis, the lowest plasmons are: none under 8 eV (a zero at 1.00 eV is too damped) along a, none under 8 eV (a zero at 0.39 eV is too damped) along b and 0.95 eV along c.", "Up to 8 eV, the mean ε₂ of the transitions between bands has local peaks of 14 at 0.5 eV and 8.3 at 6.2 eV. For light polarised along a, the ε₂ of the transitions between bands is already over 1 at 0.3 eV, the lowest energy that is looked at, so no onset is given. But it falls under 1 higher up. Counting only energies below 5 eV, it stays there longest from 2.37 eV, and that stretch ends at 3.08 eV. A clear window, in which it stays under 1 just above the plasmon, is looked for only where the plasmon lies under 5 eV.", "At 633 nm, depending on the polarisation, it reflects 18% along a, 9% along b and 13% along c, a contrast of 9 points.", "Between 0.5 and 5 eV, a small sphere of it in water absorbs with its most prominent peak at 0.88 eV, where its cross-section for each volume is 18 μm² per μm³ and ε is −3.5 + 3.6i for the polarisation that absorbs most. The sphere's plasmon needs ε₁ near −3.5 and a small ε₂.", "From 0.96 eV to 1.27 eV, ε₁ is negative for one polarisation and positive for another, and that is the widest of several such stretches. But to count as hyperbolic it has to be larger in size than ε₂ in both, and no such range is 0.05 eV wide. Within that stretch it comes nearest at 1.12 eV, where ε is 1.5 + 2.9i along a, −2.6 + 6.6i along b and 1.5 + 1.3i along c."]}, "run_times": {"this_property": ["r²SCAN single point with independent-particle optics (8 atoms, 7×7×7 k-mesh, 95 bands, k·p interpolation between the k-points): 88 s on 4 vCPUs (AMD EPYC)."]}}